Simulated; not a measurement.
{"formula": "Ca3Au8Sn3", "space_group": "C2/m", "property": "orbital make-up of the electronic states", "method": {"name": "r²SCAN, with Löwdin's projections of the states", "program": "our DFT code", "known_error": "In our tests on 61 crystals, our DFT code and VASP agreed within 0.05 eV on a centre and 1 point on a share nine times in ten, but another choice of orbitals often changes a share by 10 to 60% of itself, and typically moves a centre by 0.1 eV, or by 0.3 for an early metal's d and 0.7 for a metal's p."}, "notes": ["Our DFT code projects the states on free atoms' orbitals, made orthogonal by Löwdin's method, and our own script averages over energy, so counts and shares are approximate.", "A shell's centre is the mean energy of the middle 80% of its filled states, over all its element's atoms, and its marks are the means around their 10% and 90% points. Its count includes its share of the bonds, so a formally empty shell has one too.", "Energies are from the Fermi level, and states are counted down to −12 eV, or −17 for Sn 5s and Sn 5p. A shell may have gaps between its marks, so its centre is a mean and needn't be a level. Weight in a distant band can pull a mark far out, and the centre too.", "Densities of states are of both spins, and are converged to about 5%, except beside narrow peaks and in dips. Those at the Fermi level are averaged over about 0.1 eV, so beside a steep edge they take in its tail.", "The rest of the states lies in shells that aren't named, such as most elements' outer s, or in no orbital, as between the atoms. Most metals' empty p shells aren't projected on, so their neighbours' counts and shares take in part of that weight.", "The empty d shell of Ca is projected on for the shares, and not for the counts.", "The d shell of Ca is wide enough to take in part of the neighbours' states, so its weight at the Fermi level can be too high.", "These states are calculated without spin–orbit coupling, which would split Au 5d and Sn 5p."], "caution": "The crystal's structure or ground state is in some doubt; see the notes after the results.", "values": {"filled_shells": {"Au 5d": {"electrons_per_atom": 9.7, "centre_eV": -4.73, "lower_mark_eV": -6.0, "upper_mark_eV": -3.1}, "Sn 5s": {"electrons_per_atom": 1.6, "centre_eV": -7.66, "lower_mark_eV": -9.8, "upper_mark_eV": -1.8}, "Sn 5p": {"electrons_per_atom": 3.2, "centre_eV": -3.36, "lower_mark_eV": -6.5, "upper_mark_eV": -0.5}}, "states_at_the_fermi_level_per_eV_per_atom": 0.37, "mean_states_per_eV_per_atom_in_ranges_from_the_fermi_level": {"−1.5 to 0 eV": 0.37, "−0.3 to 0 eV": 0.37, "0 to 0.3 eV": 0.36, "0 to 1.5 eV": 0.36}, "shares_at_the_fermi_level_percent": {"Sn 5p": 34, "Ca 3d": 19, "Au 5d": 14, "Sn 5s": 4, "the rest": 30}, "states_at_the_fermi_level_per_eV_per_atom_of_its_element": {"Ca 3d": 0.33, "Au 5d": 0.088, "Sn 5s": 0.063, "Sn 5p": 0.59}}, "structure": {"cell": {"a": 16.738, "b": 4.661, "c": 9.642, "beta": 124.63}, "sites": [["Ca", "2a", 0, 0, 0], ["Ca", "4i", 0.2989, 0, 0.27], ["Au", "4i", 0.1295, 0, 0.8546], ["Au", "4i", 0.1349, 0, 0.4188], ["Au", "4i", 0.3423, 0, 0.9714], ["Au", "4i", 0.4981, 0, 0.681], ["Sn", "2c", 0, 0, 0.5], ["Sn", "4i", 0.3304, 0, 0.6854]], "relaxed_in": "r²SCAN", "starting_structure": "a calculated one from the Alexandria database"}, "ground_state": {"method": "r²SCAN", "program": "our DFT code", "energy_above_hull_meV_per_atom": 13, "magnetic_order": "none"}, "notes_on_the_results": {"notes": ["Within 1.5 eV of the Fermi level the density of states, per eV and atom and averaged over about 0.1 eV, is highest (0.43) at +1.40 eV. Within 1.5 eV of the Fermi level it is lowest (0.29) at +0.50 eV.", "The remaining notes are on the crystal's structure and ground state.", "Another structure of this formula, one built by analogy with a form of Sr₃Au₈Sn₃, in space group Pnnm, lies 7 meV per atom below the crystal."]}, "run_times": {"this_property": ["Our DFT code, r²SCAN single point with density of states, 2 runs (14 atoms, 9×9×9 k-mesh, 16×16×16 k-mesh for the density of states): 3.9 to 5.0 min each on 16 vCPUs (AMD EPYC).", "Of these, the runs added for the analysis of the shells (methods run: r²SCAN) used 79 vCPU-minutes.", "Of these, the runs added for the analysis of the Fermi level (methods run: r²SCAN) used 63 vCPU-minutes.", "A calculation may also rest on runs that weren't added for it."]}}